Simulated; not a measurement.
{"formula": "Ca2AlCrO5", "space_group": "Ima2", "property": "infrared spectrum", "method": {"name": "r²SCAN+U (U = 1 eV on Cr), from the harmonic vibrations at Γ and the Born charges, with those charges from Berry phases, and with the electronic permittivity in HSE06", "program": "dft", "known_error": "In our tests of r²SCAN on 200 measured infrared and Raman lines of 41 crystals, half of the frequencies were within 1.6% and nine in ten within 7%, soft ones worst, but no intensity was compared with a measurement; none of those tests was on a magnet."}, "notes": ["In our tests HSE06's electronic permittivity was 5% below the measured one in MnO, and 7 to 25% below PBEsol+U's in four oxides.", "By symmetry, the optical modes are 12A2, seen in Raman spectra alone; and 13A1 + 12B1 + 14B2, seen in both Raman and infrared spectra.", "Only a few kinds of bond are examined in naming a mode's motion, so it may also stretch others.", "The lines are at their harmonic, transverse frequencies. Stability away from Γ wasn't calculated. Intensities are areas, averaged over directions and for a mole of the formula as it's written. A relative one has the largest as 100, and is null where symmetry forbids the line. Brackets give the direction of the field that is absorbed. Only the main shares of the kinetic energy are given.", "The remaining notes are on the crystal's structure and ground state.", "In our tests on oxides, the gap in r²SCAN with a U missed measured ones by 0.5 eV on average, and was about as often too wide as too narrow.", "r²SCAN+U can choose the wrong magnetic order, or give one to a crystal that really has none."], "caution": "Some of these results are doubtful; see the notes after them.", "structure": {"cell": {"a": 14.132, "b": 5.616, "c": 5.336}, "sites": [["Ca", "8c", 0.1078, 0.031, 0], ["Al", "4b", 0.25, 0.578, 0.0391], ["Cr", "4a", 0, 0, 0.4906], ["O", "4b", 0.25, 0.6477, 0.3687], ["O", "8c", 0.0151, 0.7471, 0.243], ["O", "8c", 0.144, 0.0686, 0.474]], "relaxed_in": "r²SCAN+U (U = 1 eV on Cr)", "starting_structure": "a calculated one from the Materials Project"}, "values": {"infrared_active_lines": 39, "strongest_line_cm-1": 796, "its_intensity_km_per_mol": 953, "total_intensity_km_per_mol": 7182, "highest_polar_longitudinal_frequency_cm-1": 902, "lines": [{"frequency_cm-1": 106, "symmetry": "B1 (∥ a)", "relative_intensity": 0, "raman_active": true, "kinetic_energy": "Ca 50%, O 49%"}, {"frequency_cm-1": 142, "symmetry": "B2 (∥ b)", "relative_intensity": 0, "raman_active": true, "kinetic_energy": "Ca 60%, O 40%"}, {"frequency_cm-1": 145, "symmetry": "A1 (∥ c)", "relative_intensity": 32, "raman_active": true, "kinetic_energy": "O 44%, Ca 40%, Al 16%"}, {"frequency_cm-1": 161, "symmetry": "A2", "relative_intensity": null, "raman_active": true, "kinetic_energy": "Ca 83%"}, {"frequency_cm-1": 165, "symmetry": "B1 (∥ a)", "relative_intensity": 0, "raman_active": true, "kinetic_energy": "O 62%, Ca 38%"}, {"frequency_cm-1": 173, "symmetry": "A1 (∥ c)", "relative_intensity": 10, "raman_active": true, "kinetic_energy": "O 47%, Ca 43%"}, {"frequency_cm-1": 192, "symmetry": "A2", "relative_intensity": null, "raman_active": true, "kinetic_energy": "Ca 92%"}, {"frequency_cm-1": 196, "symmetry": "B2 (∥ b)", "relative_intensity": 0, "raman_active": true, "kinetic_energy": "Ca 69%, O 19%"}, {"frequency_cm-1": 207, "symmetry": "B1 (∥ a)", "relative_intensity": 3, "raman_active": true, "kinetic_energy": "Ca 46%, Cr 31%, O 23%"}, {"frequency_cm-1": 216, "symmetry": "B2 (∥ b)", "relative_intensity": 0, "raman_active": true, "kinetic_energy": "O 51%, Ca 38%"}, {"frequency_cm-1": 221, "symmetry": "B1 (∥ a)", "relative_intensity": 3, "raman_active": true, "kinetic_energy": "Ca 60%, O 28%"}, {"frequency_cm-1": 224, "symmetry": "A2", "relative_intensity": null, "raman_active": true, "kinetic_energy": "O 51%, Ca 44%"}, {"frequency_cm-1": 234, "symmetry": "B2 (∥ b)", "relative_intensity": 13, "raman_active": true, "kinetic_energy": "Cr 36%, Ca 29%, O 28%"}, {"frequency_cm-1": 237, "symmetry": "A1 (∥ c)", "relative_intensity": 17, "raman_active": true, "kinetic_energy": "O 33%, Cr 26%, Ca 26%"}, {"frequency_cm-1": 252, "symmetry": "B1 (∥ a)", "relative_intensity": 0, "raman_active": true, "kinetic_energy": "O 52%, Ca 31%, Cr 17%"}, {"frequency_cm-1": 263, "symmetry": "B2 (∥ b)", "relative_intensity": 7, "raman_active": true, "kinetic_energy": "Cr 50%, Ca 30%"}, {"frequency_cm-1": 265, "symmetry": "A2", "relative_intensity": null, "raman_active": true, "kinetic_energy": "Ca 46%, O 42%"}, {"frequency_cm-1": 277, "symmetry": "A1 (∥ c)", "relative_intensity": 0, "raman_active": true, "kinetic_energy": "Ca 55%, O 44%"}, {"frequency_cm-1": 300, "symmetry": "B2 (∥ b)", "relative_intensity": 34, "raman_active": true, "kinetic_energy": "Cr 38%, Ca 34%, O 21%"}, {"frequency_cm-1": 307, "symmetry": "B1 (∥ a)", "relative_intensity": 33, "raman_active": true, "kinetic_energy": "O 49%, Ca 21%, Al 20%"}, {"frequency_cm-1": 311, "symmetry": "A1 (∥ c)", "relative_intensity": 0, "raman_active": true, "kinetic_energy": "O 89%"}, {"frequency_cm-1": 314, "symmetry": "A2", "relative_intensity": null, "raman_active": true, "kinetic_energy": "O 71%, Al 22%"}, {"frequency_cm-1": 330, "symmetry": "A2", "relative_intensity": null, "raman_active": true, "kinetic_energy": "O 94%"}, {"frequency_cm-1": 330, "symmetry": "A1 (∥ c)", "relative_intensity": 2, "raman_active": true, "kinetic_energy": "Ca 80%, O 16%"}, {"frequency_cm-1": 338, "symmetry": "B1 (∥ a)", "relative_intensity": 14, "raman_active": true, "kinetic_energy": "O 80%"}, {"frequency_cm-1": 341, "symmetry": "B2 (∥ b)", "relative_intensity": 0, "raman_active": true, "kinetic_energy": "O 89%"}, {"frequency_cm-1": 356, "symmetry": "A1 (∥ c)", "relative_intensity": 2, "raman_active": true, "kinetic_energy": "O 66%, Al 18%"}, {"frequency_cm-1": 374, "symmetry": "A1 (∥ c)", "relative_intensity": 29, "raman_active": true, "kinetic_energy": "O 62%, Cr 22%"}, {"frequency_cm-1": 383, "symmetry": "A2", "relative_intensity": null, "raman_active": true, "kinetic_energy": "O 59%, Al 30%"}, {"frequency_cm-1": 392, "symmetry": "B2 (∥ b)", "relative_intensity": 14, "raman_active": true, "kinetic_energy": "O 83%"}, {"frequency_cm-1": 403, "symmetry": "B1 (∥ a)", "relative_intensity": 74, "raman_active": true, "kinetic_energy": "O 74%"}, {"frequency_cm-1": 408, "symmetry": "B2 (∥ b)", "relative_intensity": 64, "raman_active": true, "kinetic_energy": "O 75%, Cr 21%"}, {"frequency_cm-1": 412, "symmetry": "A2", "relative_intensity": null, "raman_active": true, "kinetic_energy": "O 75%"}, {"frequency_cm-1": 440, "symmetry": "B1 (∥ a)", "relative_intensity": 0, "raman_active": true, "kinetic_energy": "Cr 71%"}, {"frequency_cm-1": 446, "symmetry": "A2", "relative_intensity": null, "raman_active": true, "kinetic_energy": "Cr 61%, O 29%"}, {"frequency_cm-1": 455, "symmetry": "A1 (∥ c)", "relative_intensity": 18, "raman_active": true, "kinetic_energy": "O 84%"}, {"frequency_cm-1": 467, "symmetry": "B2 (∥ b)", "relative_intensity": 4, "raman_active": true, "kinetic_energy": "O 63%, Al 31%"}, {"frequency_cm-1": 485, "symmetry": "A2", "relative_intensity": null, "raman_active": true, "kinetic_energy": "O 99%"}, {"frequency_cm-1": 505, "symmetry": "A1 (∥ c)", "relative_intensity": 5, "raman_active": true, "kinetic_energy": "Al 57%, O 40%"}, {"frequency_cm-1": 525, "symmetry": "B1 (∥ a)", "relative_intensity": 0, "raman_active": true, "kinetic_energy": "O 78%"}, {"frequency_cm-1": 578, "symmetry": "B2 (∥ b)", "relative_intensity": 10, "raman_active": true, "kinetic_energy": "Al 69%, O 30%", "motion": "stretches Al–O"}, {"frequency_cm-1": 590, "symmetry": "A1 (∥ c)", "relative_intensity": 97, "raman_active": true, "kinetic_energy": "O 83%, Cr 17%"}, {"frequency_cm-1": 615, "symmetry": "B2 (∥ b)", "relative_intensity": 90, "raman_active": true, "kinetic_energy": "O 89%"}, {"frequency_cm-1": 631, "symmetry": "B1 (∥ a)", "relative_intensity": 0, "raman_active": true, "kinetic_energy": "O 100%"}, {"frequency_cm-1": 721, "symmetry": "B2 (∥ b)", "relative_intensity": 29, "raman_active": true, "kinetic_energy": "O 78%, Al 22%", "motion": "stretches Al–O"}, {"frequency_cm-1": 733, "symmetry": "A1 (∥ c)", "relative_intensity": 34, "raman_active": true, "kinetic_energy": "O 77%, Al 23%", "motion": "stretches Al–O"}, {"frequency_cm-1": 742, "symmetry": "A2", "relative_intensity": null, "raman_active": true, "kinetic_energy": "O 87%"}, {"frequency_cm-1": 771, "symmetry": "B2 (∥ b)", "relative_intensity": 10, "raman_active": true, "kinetic_energy": "O 92%", "motion": "stretches Al–O"}, {"frequency_cm-1": 791, "symmetry": "A1 (∥ c)", "relative_intensity": 2, "raman_active": true, "kinetic_energy": "O 81%, Al 18%", "motion": "stretches Al–O"}, {"frequency_cm-1": 796, "symmetry": "B1 (∥ a)", "relative_intensity": 100, "raman_active": true, "kinetic_energy": "O 57%, Al 42%", "motion": "stretches Al–O"}, {"frequency_cm-1": 822, "symmetry": "A2", "relative_intensity": null, "raman_active": true, "kinetic_energy": "O 74%, Al 26%", "motion": "stretches Al–O"}]}, "ground_state": {"method": "r²SCAN+U", "program": "dft", "energy_above_hull_meV_per_atom": 2, "magnetic_order": "antiferromagnetic"}, "notes_on_the_results": {"notes": ["The second strongest line, at 590 cm⁻¹, is 97% as strong as the strongest, so a small error could make them change places.", "The Born charges, as means over directions and each element's atoms, are 2.39 for Ca, 2.69 for Al, 3.40 for Cr and −2.17 for O. A line's dipole needn't follow from the mean Born charges, since their principal values run from 2.70 to 4.00 for Cr and from −3.83 to −1.35 for O."]}, "run_times": {"this_property": ["r²SCAN+U finite-difference Γ-point phonons with their ground state (18 atoms, 75 k-points, spin-polarised): 11 min on 16 vCPUs (AMD EPYC).", "r²SCAN+U single point with Berry-phase polarisation, 30 runs (18 atoms, 6×6×6 k-mesh, spin-polarised): 25 to 80 s each on 16 vCPUs, summing to 21 min.", "HSE06 single point (18 atoms, 24 k-points, spin-polarised): 40 s on 16 vCPUs (AMD EPYC).", "HSE06 DFPT permittivity and Born charges with their ground state (18 atoms, 24 k-points, further k-points of its own for the field's response, spin-polarised): 4.1 min on 32 vCPUs (AMD EPYC).", "Together these used 11 vCPU-hours."]}}